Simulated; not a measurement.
{"formula": "PbLaInCl6", "space_group": "P-31c", "property": "spin–orbit splittings at the band edges", "method": {"name": "r²SCAN with spin–orbit coupling", "program": "dft", "known_error": "In our tests on 11 semiconductors with no atom heavier than tellurium, r²SCAN's split-off energies were typically 5% under the measured ones (in Carrier and Wei, arXiv:cond-mat/0403409), while its gaps are usually too narrow, and its spin splittings have had only one test against measurement (Sakano et al., arXiv:1205.3005)."}, "notes": ["The bands, and so the gap, were made self-consistent with spin–orbit coupling, with no atom moved.", "The crystal has an inversion, which with time reversal keeps every level twofold, so no band's spins are split.", "The ground state's gap with the coupling is from another run, whose band edges were sought in another way.", "Coordinates of k are in the reciprocal axes of the conventional cell.", "The remaining notes are on the crystal's structure and ground state.", "Without spin–orbit coupling, the gap in r²SCAN+rVV10 of a halide of Tl or Pb is typically about 10% too narrow.", "With spin–orbit coupling a gap in r²SCAN+rVV10 is usually too narrow, so it needn't be nearer the real one than the gap without."], "values": {"r²SCAN_gap_without_the_coupling_eV": 3.47, "r²SCAN_gap_with_the_coupling_eV": 3.05, "valence_top_at": "Γ", "conduction_bottom_at": "near k = (0.33, 0.33, 0.17)", "valence_spin_splitting_meV": 0, "valence_spin_splitting_coefficient_α_eV_Å": 0, "conduction_spin_splitting_meV": 0, "conduction_spin_splitting_coefficient_α_eV_Å": 0}, "structure": {"cell": {"a": 7.476, "c": 12.493}, "sites": [["Pb", "2c", "1/3", "2/3", 0.25], ["La", "2d", "2/3", "1/3", 0.25], ["In", "2b", 0, 0, 0], ["Cl", "12i", 0.0092, 0.3676, 0.6268]], "relaxed_in": "r²SCAN+rVV10", "starting_structure": "a calculated one from the Alexandria database"}, "ground_state": {"method": "r²SCAN+rVV10", "program": "dft", "energy_above_hull_meV_per_atom": 107, "magnetic_order": "none"}, "notes_on_the_results": {"notes": ["Without the coupling, neither edge is a threefold level that lies clear of the other bands, so no split-off energy is given."]}, "run_times": {"this_property": ["r²SCAN single point, 2 runs (18 atoms): 12 s (18 k-points) and 31 s (75 k-points) on 4 vCPUs (Intel Xeon).", "r²SCAN single point with band energies (18 atoms, 18 k-points, bands at 24 k-points): 11 s on 16 vCPUs (Intel Xeon).", "r²SCAN single point with band energies (18 atoms, 18 k-points, bands at 3 k-points): 20 s on 4 vCPUs (Intel Xeon).", "r²SCAN+SOC single point with band energies (18 atoms, 18 k-points, with a search for the band edges over many further k-points): 30 s on 16 vCPUs (Intel Xeon).", "Together these used 15 vCPU-minutes."]}}